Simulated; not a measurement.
{"formula": "Hf6Ni2N", "space_group": "C2/m", "property": "plasma frequency and Fermi velocity", "method": {"name": "r²SCAN", "program": "The DFT code and BoltzTraP2 26.3.1", "known_error": "In our tests on 28 metals, its plasma frequencies missed the measured ones by 13% in the median and were mostly too high, most of all in the magnets Fe and FeSn, at 1.7 and 2.6 times the measured."}, "notes": ["BoltzTraP2 interpolated the bands from 1065 irreducible k-points. The sums over the Fermi surface are at 300 K, without spin–orbit coupling. The plasma frequency is Drude's, unscreened. All electrons are taken to have one mean free path λ, which isn't calculated. Correlations that make electrons heavier are left out."], "structure": {"cell": {"a": 10.872, "b": 3.263, "c": 8.742, "beta": 92.04}, "sites": [["Hf", "4i", 0.0698, 0, 0.2472], ["Hf", "4i", 0.3628, 0, 0.4395], ["Hf", "4i", 0.3686, 0, 0.0577], ["Ni", "4i", 0.2399, 0, 0.7524], ["N", "2a", 0, 0, 0]], "relaxed_in": "r²SCAN", "starting_structure": "a calculated one from the Alexandria database"}, "values": {"plasma_frequency_eV": 2.68, "rms_fermi_velocity_1e5_m_per_s": 2.55, "resistivity_times_mean_free_path_1e-16_ohm_m2": 19.6, "lowest_plasma_frequency_eV": 1.86, "highest_plasma_frequency_eV": 3.54, "resistivity_times_mean_free_path_along_best_axis_1e-16_ohm_m2": 12.2, "resistivity_times_mean_free_path_along_worst_axis_1e-16_ohm_m2": 33.2}, "ground_state": {"method": "r²SCAN", "program": "dft", "energy_above_hull_meV_per_atom": 15, "magnetic_order": "none"}, "notes_on_the_results": {"notes": ["The plasma frequency is 3.54 eV along b, 2.35 at 6° from the normal to the bc plane and 1.86 at 6° from c, with a root mean square of 2.68. On their own k-mesh, these sums have 0.73 states per eV and atom at the Fermi level.", "The resistivity times λ is 12.2 × 10⁻¹⁶ Ω m² along b, 24.4 at 8° from the normal to the bc plane and 33.2 at 8° from c, with a harmonic mean of 19.6."]}, "run_times": {"this_property": ["r²SCAN single point with band energies, 5 runs (9 atoms, 288 k-points): from 14 s (bands at 157 k-points) to 30 s (bands at 1,065 k-points) on 16 vCPUs (AMD EPYC), summing to 1.9 min.", "BoltzTraP2, band interpolation and Boltzmann transport, 3 runs (9 atoms, 7 bands): from 3 s (157 irreducible k-points) to 5 s (1,065 irreducible k-points) on 4 vCPUs (Intel Xeon), summing to 11 s.", "Together these used 30 vCPU-minutes."]}}